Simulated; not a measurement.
{"property": "capture of carriers at a defect's level", "host": "4H-SiC", "formula": "SiC", "space_group": "P6_3mc", "defect": "O on a site of C next to P on a site of C", "symbol": "O_C–P_C", "level": "(+2/+1)", "lies_on": "the quasi-cubic site of C and the quasi-cubic site of C", "method": "Every value is calculated by DFT, and not measured, in our plane-wave PAW DFT code. Each is under its method's name: the screened hybrid HSE06; DD-r²SCAN, which is r²SCAN with a share of 1/ε∞ = 0.151 of unscreened exact exchange; the middle-range hybrid HISS; or plain r²SCAN, whose gap is too narrow. The cell has 160 sites, on r²SCAN's lattice, with a shifted 2×2×2 k-mesh and smooth cutoffs centred on 510 eV (HSE06 and HISS) and 540 eV (DD-r²SCAN and r²SCAN). Each charge's start came from a search of many sites, shapes and spins in r²SCAN and HSE06, on an earlier build. HSE06 relaxed those starts. To find two states that a downhill path joins, one charge's structure is then given the other charge and relaxed. Each method relaxed both states at those spins, and followed each along the line through the minima, with closed shells kept unpolarised. Lower electronic states were searched for at both minima's structures, and not at the other points. The points take a looser SCF tolerance than the default, which moved a test's energy by under 0.2 meV. Where the carrier leaves its orbital on the defect, the difference of the two curves is extended as a straight line. Levels have Kumagai and Oba's correction (Phys. Rev. B 89, 195205), and count from that method's own band edges. The ions beyond the cell are added, as a second vibration that a point charge displaces, to the relaxation energies, Huang–Rhys factors, light, barriers and cross-sections. Cross-sections follow Alkauskas, Yan and Van de Walle (Phys. Rev. B 90, 075202), on each method's anharmonic curves. All take HSE06's electron–phonon coupling with the bands within 26 meV of the edge, uncorrected for the cell's charge, and a point charge's Sommerfeld factor at HSE06's harmonic mean mass. That analysis is by our own code. There is no spin–orbit coupling, dispersion term, vibrational entropy or narrowing of the gap by vibrations.", "lab_check": {"result": "This kind missed most of the marks that were set before it was compared with measurements. Only its levels passed. The figures are HSE06's, mostly for Si, Ge and GaN, and no gate oxide or silicon nitride was checked.", "levels": "Passed in HSE06 and DD-r²SCAN, and missed in the other two. 55 of 57 were found, and missed by 0.13 eV on average (10% of the gap), and by up to 0.67. DD-r²SCAN's missed by 0.13, HISS's by 0.18 and r²SCAN's by 0.28. Differences within a host missed by 0.14 eV, which is 90% of their mean size, though those over 0.2 eV had the right sign in 93% of pairs. The only three in oxides (Ga₂O₃ and ZnO) were all about 0.4 eV too shallow (34 to 71% of their depth). HSE06's gaps of GaN and AlN are 8% too narrow, and the other hybrids' 5 to 16% too wide. Oxides' gaps may be further off.", "relaxation_energies": "Missed. 20 were too large by 0.17 eV on average (53% of the measured mean), as an offset and not a factor, and the other hybrids' were larger still. In GaN about 0.07 eV of that comes from how the measured ones are defined. Changes within a host were good to 28%, and those over 0.1 eV had the right sign in 96% of pairs. Ten phonon energies were 37% too low, largely as they leave out the ions beyond the cell.", "light": "Missed. All 16 energies were too low, by 0.45 eV on average (17%; DD-r²SCAN's missed by 12% and HISS's by 11%) and by up to 1.3 in ZnO, though changes over 0.2 eV within a host all had the right sign. Ten widths in GaN were within 11% on average, but their order was unreliable.", "cross_sections": "Missed badly. 30 of 44 got a value. The 16 that release under three times their relaxation energy were off by a median factor of 10, and by up to 10⁵. The other 14 were off by a median factor of about 6,000, and by up to 10¹⁰ or more, nearly all too low, as were all 7 at attractive centres.", "barriers": "Missed. The cross-sections' own had a value for only 11, which missed by 0.02 eV on average, or as much as their size. Of the 16 classical barriers on the curves, 8 were under 0.1 eV, and the rest were 0.12 to 2.3 eV. So a high barrier or a small cross-section here doesn't show that the real capture is slow."}, "known_error": "A random sample, of 69 levels of 25 defects, was repeated in HSE06 in a cell about twice as large, at one k-point. In gaps over 2 eV the levels moved by 0.3% of the gap on average, the relaxation energies by 1.5% of their mean and the barriers by 5% of theirs. In narrower gaps those were 1.3%, 7% and 27%, the last mostly in a few cases. Cross-sections typically moved under twofold, but at worst by over 10⁵ (in Ge). By the later, fuller set of those repeats, about one in nine distances between the minima, and one in seven Huang–Rhys factors, moved by 10% or more. Searching 26 crossings in all coordinates changed their barriers by about 20% of their mean, and lowered 5 by over 0.1 eV. In a small cell, VASP's HSE06 repeated 172 sums of the two relaxation energies to 0.3% of their mean in the wider gaps, and to 0.5% in the narrower. In one more it ended in another electronic state, and was 55% higher. A barrier that rests on an extended curve is rough. Searching 61 defects again, with three times the random moves, found a lower state at 7 of their 183 stable charges (4%).", "definitions": "Q is the mass-weighted distance along the straight line from the higher charge's minimum (x = 0) to the lower's (x = 1). A charge's relaxation energy is its energy at the other's structure above its own minimum. Its phonon energy is from the cell's curvature along Q about that minimum, and its Huang–Rhys factor counts the phonons in its relaxation. A barrier on the curves is the least classical energy at which the two states meet, with the carrier at its band's edge. Tunnelling or a crossing off the line can make a real activation energy far lower, and a repulsive centre's field adds to it. Marcus's is (released − λ)²/4λ, for the mean relaxation energy λ, where the two are within twofold. A capture is inverted if it releases more than the final charge's relaxation energy. Light's energies are vertical ones, between the level and that band's edge. They're given where they lie in the gap and both charges keep the carrier on the defect, and don't show that it glows. A width is at half height, for a Gaussian. It takes one vibration along the line for all those in the cell, and so is narrower than they would give wherever soft and stiff ones both take part. A cross-section is for direct capture by many phonons alone, into one final structure, and is the coefficient over √(3kT/m), with the density-of-states mass. It leaves out capture through excited or hydrogen-like states, other vibrations, Auger capture and light, so a real one can be far larger. The carrier is taken to be in its band, though many oxides trap holes by themselves. A host's atom between the sites, with an empty site beside it, has sometimes just swung aside by about 1 Å, with its bonds whole. A small v is a vacancy.", "notes_with_values_in_HSE06_unless_they_name_another_method": ["Some of these results are doubtful; see the notes after them."], "band_gap_eV": {"HSE06": 3.14, "DD-r²SCAN": 3.5, "HISS": 3.68, "r²SCAN": 2.61}, "level_above_valence_band_eV": {"HSE06": 0.93, "DD-r²SCAN": 1.11, "HISS": 1.23, "r²SCAN": 0.61}, "distance_between_the_minima_u½Å": {"HSE06": 3.25, "DD-r²SCAN": 3.22, "HISS": 3.49, "r²SCAN": 3.05}, "longest_move_of_an_atom_Å": {"HSE06": 0.46, "DD-r²SCAN": 0.46, "HISS": 0.5, "r²SCAN": 0.44}, "part_of_each_relaxation_energy_from_ions_beyond_the_cell_eV": 0.09, "states": [{"charge": 2, "net_spin_μB": 1, "structure_in_HSE06": "One O lies 0.40 Å from a 4-fold site of C, with 3 Si at 1.82 to 1.96 Å. One P lies on a 4-fold site of C, with 4 Si at 2.15 to 2.18 Å. Those two atoms are 3.24 Å apart.", "relaxation_energy_eV": {"HSE06": 1.07, "DD-r²SCAN": 1.12, "HISS": 1.24, "r²SCAN": 0.99}, "phonon_energy_meV": {"HSE06": 27, "DD-r²SCAN": 27, "HISS": 29, "r²SCAN": 26}, "Huang_Rhys_factor": {"HSE06": 37.0, "DD-r²SCAN": 39.0, "HISS": 41.0, "r²SCAN": 35.0}}, {"charge": 1, "net_spin_μB": 0, "structure_in_HSE06": "One O lies 0.70 Å from a 4-fold site of C, with 2 Si at 1.68 Å. One P lies on a 4-fold site of C, with 4 Si at 2.17 to 2.25 Å. Those two atoms are 2.94 Å apart. Of the host's other atoms, these have drawn together: Si–Si from 3.08 to 2.50 Å.", "relaxation_energy_eV": {"HSE06": 1.09, "DD-r²SCAN": 1.13, "HISS": 1.27, "r²SCAN": 1.01}, "phonon_energy_meV": {"HSE06": 40, "DD-r²SCAN": 40, "HISS": 41, "r²SCAN": 40}, "Huang_Rhys_factor": {"HSE06": 26.0, "DD-r²SCAN": 26.0, "HISS": 29.0, "r²SCAN": 24.0}}], "electron_capture": {"reaction": "O_C–P_C(+2) + e⁻ → O_C–P_C(+1)", "centre": "attractive", "energy_released_eV": {"HSE06": 2.21, "DD-r²SCAN": 2.39, "HISS": 2.45, "r²SCAN": 1.99}, "barrier_on_the_curves_eV": {"HSE06": "not found, as the level stops moving", "DD-r²SCAN": "not found, as the level stops moving", "HISS": "not found, as the level stops moving", "r²SCAN": "not found, as the level stops moving"}, "Marcus's_barrier_eV": {"HSE06": 0.3, "DD-r²SCAN": 0.36, "HISS": 0.29, "r²SCAN": 0.25}, "emitted_light_eV": {"HSE06": 1.12, "DD-r²SCAN": 1.27, "HISS": 1.18, "r²SCAN": 0.98}, "its_width_at_0_K_eV": {"HSE06": 0.32, "DD-r²SCAN": 0.34, "HISS": 0.33, "r²SCAN": 0.33}, "no_cross_section": "The curves give none."}, "hole_capture": {"reaction": "O_C–P_C(+1) + h⁺ → O_C–P_C(+2)", "centre": "repulsive", "energy_released_eV": {"HSE06": 0.93, "DD-r²SCAN": 1.11, "HISS": 1.23, "r²SCAN": 0.61}, "barrier_rests_on_an_extended_curve_in": "r²SCAN", "barrier_on_the_curves_eV": {"HSE06": 0.01, "DD-r²SCAN": 0.0, "HISS": 0.0, "r²SCAN": 0.05}, "Marcus's_barrier_eV": {"HSE06": 0.01, "DD-r²SCAN": 0.0, "HISS": 0.0, "r²SCAN": 0.04}, "absorbed_light_that_frees_the_carrier_eV": {"HSE06": 2.02, "DD-r²SCAN": 2.24, "HISS": 2.5, "r²SCAN": 1.63}, "direct_multiphonon_cross_section_at_300_K_cm²": {"HSE06": 3.9e-17, "DD-r²SCAN": 4.9e-17, "HISS": 5.5e-17, "r²SCAN": 5.7e-18}, "its_range_among_the_hybrids_in_decades": 0.1, "in_HSE06": {"coupling_eV_per_u½Å": 0.023, "coupling_taken_at": "O_C–P_C(+2)", "Sommerfeld_factor_at_300_K": 0.0028, "coefficient_at_300_K_cm³_per_s": 3.6e-10, "cross_section_cm²": {"150 K": 7.6e-18, "450 K": 7.6e-17}, "its_activation_energy_near_300_K_eV": 0.05}}, "agreement_between_methods": {"the_level_lies": {"in the gap's lower half": "HSE06, DD-r²SCAN, HISS and r²SCAN"}, "the_electron's_capture_is": {"inverted": "HSE06, DD-r²SCAN, HISS and r²SCAN"}, "the_hole's_capture_is": {"not inverted": "HSE06, DD-r²SCAN, HISS and r²SCAN"}, "range_of_λ_among_the_hybrids_as_percent_of_its_mean": 15}, "atoms_in_HSE06": {"orbital_that_takes_the_carrier": "By Löwdin's projections at x = 0.5 and one k-point, which can make like atoms differ, it has 33% on Si6 (mostly p), 16% on Si3 (mostly p) and 11% on O1 (mostly p), and 6% on the half of the atoms that is furthest from the defect.", "bonds_and_near_distances_that_change_most_Å_from_+2_to_+1": ["Si3–O1 1.959 → 2.463", "Si3–Si6 2.956 → 2.498", "Si2–O1 1.833 → 1.684", "Si1–O1 1.824 → 1.679", "Si3–C1 1.865 → 1.967", "Si6–P1 2.163 → 2.248"], "columns": "atom | place at x = 0, in Å from the defect's middle | move to x = 1, in Å | moments at x = 0 and 1, in μB | Bader charges likewise", "nearest_atoms": ["O1 | -0.69 -1.46 -0.09 | 0.40 0.07 -0.22 | 0.12 0.00 | -1.71 -1.71", "P1 | 0.69 1.46 0.09 | -0.08 -0.09 0.03 | 0.02 0.00 | -2.10 -2.04", "Si1 | 0.82 -2.10 0.71 | 0.08 0.00 -0.06 | 0.02 0.00 | 2.92 2.97", "Si2 | -0.76 -1.20 -1.90 | 0.09 0.00 -0.03 | 0.01 0.00 | 2.94 2.98", "Si3 | -2.36 -2.03 0.74 | -0.05 0.20 0.10 | 0.08 0.00 | 2.81 2.29", "Si4 | 2.48 0.53 0.82 | -0.01 -0.01 -0.01 | 0.00 0.00 | 2.80 2.80", "Si5 | 0.74 1.53 -2.07 | 0.01 -0.01 0.02 | 0.00 0.00 | 2.83 2.82", "Si6 | -1.12 0.64 0.94 | -0.12 -0.27 -0.03 | 0.34 0.00 | 2.24 1.96", "Si7 | 0.74 3.52 0.81 | -0.02 -0.06 -0.01 | 0.01 0.00 | 2.79 2.79", "C1 | -2.31 -3.78 0.09 | 0.03 0.12 0.02 | 0.00 0.00 | -2.85 -2.78", "C2 | -2.43 1.60 0.09 | -0.01 -0.04 0.01 | 0.05 0.00 | -2.87 -2.86", "C3 | -3.85 -1.12 0.09 | -0.12 0.02 0.01 | 0.02 0.00 | -2.85 -2.87", "C4 | -2.31 -2.01 2.61 | -0.06 -0.02 0.10 | 0.02 0.00 | -2.85 -2.87"]}, "curves_in_HSE06": {"columns": "x | Q in u½Å | the cell's energy in eV above its own minimum, of O_C–P_C(+2) | of O_C–P_C(+1). Brackets mark a point that the curve leaves out, as one charge's electrons are changing their state there or before it, and a dash one that wasn't obtained.", "points": ["-1.09 | -3.55 | 2.659 | 3.924", "-0.89 | -2.90 | 1.464 | 2.753", "-0.69 | -2.23 | 0.700 | 1.997", "-0.41 | -1.34 | 0.193 | 1.453", "0.00 | 0.00 | 0.000 | 1.002", "0.25 | 0.81 | 0.052 | 0.712", "0.50 | 1.62 | 0.215 | 0.387", "0.75 | 2.43 | 0.518 | 0.113", "1.00 | 3.25 | 0.980 | 0.000", "1.29 | 4.18 | (1.629) | 0.187", "1.51 | 4.89 | (2.109) | 0.620", "1.75 | 5.67 | – | 1.418", "1.99 | 6.45 | – | 2.620"]}, "host_crystal": {"primitive_cell_Å": ["3.0779 0.0000 0.0000", "-1.5390 2.6655 0.0000", "0.0000 0.0000 10.0772"], "supercell_matrix": [[0, 4, 0], [2, -1, -1], [-5, -2, 0]], "nearest_image_Å": 12.3, "means_over_directions_in_r²SCAN": {"optical_permittivity": 6.64, "static_permittivity": 10.0, "mean_longitudinal_optical_phonon_meV": 121}, "masses_of_one_band_and_valley_in_HSE06": {"electron": {"density_of_states": 0.35, "harmonic_mean": 0.34}, "hole": {"density_of_states": 1.6, "harmonic_mean": 0.68}}}, "notes_on_the_results": {"notes_with_values_in_HSE06_unless_they_name_another_method": ["This O_C–P_C(+2) lies 0.17 eV above the lowest that was found at that charge, which lies on the hexagonal site of C and the quasi-cubic site of C. The level between the two charges' lowest states, which needs a change of site, is at 1.10 eV from the valence band's edge.", "O_C–P_C(+2) is never the lowest charge (a negative U), by at least 0.17 eV: +3 and +1 are equal at 1.27 eV from the valence band's edge, though their lowest states and its own aren't all on one kind of site.", "In the search for starts this pair at +2 lay above its separated parts at every Fermi level, so there it isn't bound, and would last only while they can't move.", "In HSE06, DD-r²SCAN, HISS and r²SCAN the level stops moving along the line before it reaches the conduction band. An excited state, which an extended curve may follow, or other motions could still take it there, so this doesn't show that electrons are captured slowly.", "In r²SCAN the curves leave out one or more points at or between the minima, from where the energy or slope breaks from their trend, so barriers beyond that are less sure."]}, "run_times": ["HSE06 relaxation and search for lower electronic states in our DFT code, 4 runs (160 atoms): 29 to 38 s each on one H100.", "HSE06 in our DFT code: both charges' relaxations, the points of both curves, and the searches for lower electronic states (160 atoms): 272 s on one H100.", "HSE06 relaxation of the perfect supercell, and band edges in the primitive cell, in our DFT code (160 atoms): 17 s on one H200.", "HSE06 electron–phonon couplings with the band edges in our DFT code (160 atoms): 156 s on one H100.", "DD-r²SCAN in our DFT code: both charges' relaxations, the points of both curves, and the searches for lower electronic states (160 atoms): 285 s on one H100.", "DD-r²SCAN relaxation of the perfect supercell, and band edges in the primitive cell, in our DFT code (160 atoms): 22 s on one H200.", "HISS in our DFT code: both charges' relaxations, the points of both curves, and the searches for lower electronic states (160 atoms): 257 s on one H100.", "HISS relaxation of the perfect supercell, and band edges in the primitive cell, in our DFT code (160 atoms): 24 s on one H200.", "r²SCAN in our DFT code: both charges' relaxations, the points of both curves, and the searches for lower electronic states (160 atoms): 1,322 s on 32 vCPUs (AMD EPYC 9755).", "r²SCAN relaxation of the perfect supercell, and band edges in the primitive cell, in our DFT code (160 atoms): 27 s on 32 vCPUs (AMD EPYC)."]}